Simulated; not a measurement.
{"formula": "K2Pd(NO3)4", "space_group": "P2_1/c", "property": "electric field gradients and quadrupole couplings", "method": {"name": "r²SCAN", "program": "dft", "known_error": "In our tests on 74 crystals, 83 quadrupole couplings of various elements lay typically 10% from the measured ones, and within 25% four times in five, though small ones can be far off."}, "notes": ["The gradients are for atoms at rest. Vzz is the tensor's principal value of largest size. A coupling is the size of eQVzz/h, for the isotope's tabulated quadrupole moment Q (Stone, IAEA, INDC(NDS)-0833, 2021). A site's number counts its element's sites in the structure's order.", "The remaining notes are on the crystal's structure and ground state.", "In our tests on compounds of Rh, Ir, Pd, Pt or Au with oxygen or a halogen, the gap in r²SCAN was typically 30 to 50% narrower than HSE06's, which may itself be too wide."], "caution": "Some of these results are doubtful; see the notes after them.", "values": {"sites": {"K": {"Vzz_1e21_V_per_m2": 2.02, "asymmetry": 0.81, "isotope": "39K", "quadrupole_coupling_size_MHz": 2.94, "highest_NQR_line_MHz": 1.62}, "Pd": {"Vzz_1e21_V_per_m2": null}, "N1": {"Vzz_1e21_V_per_m2": 1.18, "asymmetry": 0.16, "Vzz_axis": "towards a neighbouring O", "isotope": "14N", "quadrupole_coupling_size_MHz": 0.582, "highest_NQR_line_MHz": 0.461}, "N2": {"Vzz_1e21_V_per_m2": 1.02, "asymmetry": 0.31, "Vzz_axis": "towards a neighbouring O", "isotope": "14N", "quadrupole_coupling_size_MHz": 0.502, "highest_NQR_line_MHz": 0.416}, "O1": {"Vzz_1e21_V_per_m2": -21.0, "asymmetry": 0.91, "isotope": "17O", "quadrupole_coupling_size_MHz": 13.0, "highest_NQR_line_MHz": 3.48}, "O2": {"Vzz_1e21_V_per_m2": 21.6, "asymmetry": 0.16, "isotope": "17O", "quadrupole_coupling_size_MHz": 13.4, "highest_NQR_line_MHz": 4.0}, "O3": {"Vzz_1e21_V_per_m2": 21.4, "asymmetry": 0.06, "isotope": "17O", "quadrupole_coupling_size_MHz": 13.3, "highest_NQR_line_MHz": 3.97}, "O4": {"Vzz_1e21_V_per_m2": 21.2, "asymmetry": 0.86, "isotope": "17O", "quadrupole_coupling_size_MHz": 13.1, "highest_NQR_line_MHz": 3.56}, "O5": {"Vzz_1e21_V_per_m2": -20.7, "asymmetry": 0.99, "isotope": "17O", "quadrupole_coupling_size_MHz": 12.8, "highest_NQR_line_MHz": 3.4}, "O6": {"Vzz_1e21_V_per_m2": 21.1, "asymmetry": 0.89, "isotope": "17O", "quadrupole_coupling_size_MHz": 13.1, "highest_NQR_line_MHz": 3.52}}}, "structure": {"cell": {"a": 7.917, "b": 7.527, "c": 9.535, "beta": 99.78}, "sites": [["K", "4e", 0.3495, 0.0672, 0.6677], ["Pd", "2a", 0, 0, 0], ["N", "4e", 0.185, 0.0467, 0.2831], ["N", "4e", 0.3239, 0.6451, 0.4656], ["O", "4e", 0.0906, 0.5715, 0.8106], ["O", "4e", 0.1616, 0.1195, 0.1566], ["O", "4e", 0.2018, 0.5426, 0.402], ["O", "4e", 0.3076, 0.1072, 0.3681], ["O", "4e", 0.3131, 0.7133, 0.5804], ["O", "4e", 0.4463, 0.6656, 0.4024]], "relaxed_in": "r²SCAN", "starting_structure": "a calculated one from the Materials Project"}, "ground_state": {"method": "r²SCAN", "program": "dft", "energy_above_hull_meV_per_atom": 0, "magnetic_order": "none"}, "notes_on_the_results": {"notes": ["In 10²¹ V/m², Vzz comes out as −20.3 (asymmetry 0.07) at Pd. That isn't given as a value, since it's what is left of large parts that cancel, on which our codes have disagreed.", "By Löwdin's projections, N1's p orbital along the axis of Vzz holds 0.98 electrons, and the two across it 1.07 each on average; N2's p orbital along the axis of Vzz holds 0.98 electrons, and the two across it 1.07 each on average. These counts move charge from anions to cations, so they compare only between sites with like neighbours, and to about 0.03 electron. In our tests an imbalance of under 0.2 electron followed the gradient poorly.", "Where the asymmetry is near 1, Vzz's sign and axis say little."]}, "run_times": {"this_property": ["r²SCAN single point with electric field gradients (38 atoms, 72 k-points): 30 s on 16 vCPUs (Intel Xeon).", "r²SCAN single point (38 atoms, 72 k-points): 20 s on 16 vCPUs (AMD EPYC).", "Together these used 13 vCPU-minutes."]}}